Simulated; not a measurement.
{"formula": "PbO2", "space_group": "P4_2/mnm", "property": "a calculation that gave no result", "of": {"calculation": "the Boltzmann equation for a metal", "settings": {"spin-orbit": true, "functional": "PBEsol"}}, "method": {"name": "An attempt at harmonic phonons and their coupling to the electrons by linear response in PBEsol, with spin–orbit coupling, and then at the Boltzmann equation", "program": "dft"}, "caution": "The crystal's structure or ground state is in some doubt; see the notes after the results.", "structure": {"cell": {"a": 4.985, "c": 3.405}, "sites": [["Pb", "2a", 0, 0, 0], ["O", "4f", 0.3073, 0.3073, 0]], "relaxed_in": "r²SCAN", "starting_structure": "a measured one from the Crystallography Open Database"}, "ground_state": {"method": "r²SCAN", "program": "dft", "energy_above_hull_meV_per_atom": 0, "magnetic_order": "none"}, "notes_on_the_results": {"notes": ["No value is given. The calculation couldn't be completed. There were 2 runs, in which the phonons' mesh, the k-points and the Fermi surface's mesh stood for supercells of the following widths. At 12, 36 and 97 Å, the run couldn't be completed. At 14, 41 and 109 Å, the same happened. For the linear response, the crystal was first relaxed again in PBEsol, where its volume is 0.6% larger. The second relaxation has no spin–orbit coupling.", "The remaining notes are on the crystal's structure and ground state.", "The ground state's bands, in r²SCAN, touch or overlap only slightly, and that functional can close a real gap."]}, "run_times": {"this_calculation": ["PBEsol single point, 3 runs (6 atoms): from 5 s (175 k-points) to 8 s (980 k-points) on 4 vCPUs (AMD EPYC), summing to 18 s.", "PBEsol relaxation (6 atoms, 192 k-points, 6 steps): 9 s on 4 vCPUs (AMD EPYC).", "PBEsol+SOC DFPT electron–phonon coupling with its ground state, Boltzmann resistivity and Eliashberg equations, stopped by an error, 2 runs (6 atoms): 20 min (432 k-points, 16-point q-mesh) and 79 min (972 k-points, 36-point q-mesh) on 60 vCPUs (Intel Xeon).", "Together these used 99 vCPU-hours."]}}